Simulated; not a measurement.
{"title": "On amorphous AlF₃, one Al atom takes 2 NH₃", "sort": "ligand addition", "process": "A model of a step in thermal atomic layer etching. Materials and reagents are varied systematically, so this pair needn't be a known or workable etch.", "surface": "amorphous AlF₃. The reacting atom is one of the top Al atoms, chosen for its low coordination. It starts with 5 F as neighbours, of which 1 F is terminal.", "notation": "Each energy is that of its equation's right side less the left, so it's negative where energy is released. What isn't in square brackets is a gas.", "series": [{"series": "On fluorides and fluorinated surfaces, a metal atom takes 2 NH₃", "what_changes": "the surface", "here": "amorphous AlF₃"}, {"series": "On surfaces of AlF₃, a metal atom takes 2 NH₃", "what_changes": "the face or the site", "here": "amorphous AlF₃"}, {"series": "On amorphous AlF₃, one Al atom takes 2 of a neutral base", "what_changes": "the ligand", "here": "NH₃"}, {"series": "On amorphous AlF₃, one Al atom takes one NH₃ after another", "what_changes": "their number", "here": 2}], "method": {"slab": "The slab is the lowest of 16 melts that were quenched within about 25 ps by the learned potential PET-MAD with D3(BJ). Both its sides were relaxed in r²SCAN+rVV10 before its lowest atoms were held. For this record DFT relaxed all but the 46 held atoms of the slab's 104 (Al₂₆F₇₈), in a periodic cell of 11.80 by 11.80 Å at 90° (1.39 nm²) that is 30 Å high.", "dft": "Plane-wave PAW DFT in our DFT code, with a cutoff of 570 eV (around which the plane waves fade out), the Γ point alone, Gaussian smearing of 0.02 eV and a dipole correction. Each gas is one molecule in a box, at the same cutoff. Structures were converged on r²SCAN+rVV10's own forces, to 0.03 eV/Å unless a doubt says otherwise, by our optimiser, in which a learned potential only chooses the next point. Each energy is then a single point with a search for lower electronic states, magnetic ones included. The values in HSE06-D3(BJ), rev-vdW-DF2, RPBE and ωB97M-V are such single points on r²SCAN+rVV10's structures, and not those methods' own minima or saddles. RPBE has no dispersion term, so can put a state that dispersion binds, as it does a large adsorbed molecule, far too high.", "search": "Each changed surface was searched with the potential PET-MAD-S 1.6, learned from r²SCAN without spin, with D3(BJ) added, in 144 to 576 relaxations from random starts, short hot dynamics, ligands placed anew and hops of anions. Only forms in which every ligand is whole and bonded to the reacting atom, and no other metal atom has moved by over 1.6 Å, were counted. Those counts include a deeper search, from new starts and with more moves of anions, for the surface with 2 NH₃ on its Al atom and the surface without its Al atom and 3 F. The vacancy was also searched without the limit on moves, which gained 0.1 eV at most. More starts were then made from these states' forms and their relatives' (with other ligands, or more or fewer, on this slab or a like one), and most were first relaxed and ranked with a second learned potential. Such a start led DFT to the given form of [the surface with 1 NH₃ on its Al atom]. This record's counts and times leave out that ranking, and the starts that weren't kept. Molecules' shapes and spins were searched with the learned potential OrbMol-v2. DFT relaxed the lowest one or few of each, and its own lowest is given. A lower form may exist."}, "known_errors": ["This sort of step hasn't been checked against measurements on surfaces.", "A search with twice the effort and another seed led DFT to a form of one of the changed surfaces over 0.1 eV lower in 11 of 46 repeated cases (by up to 1.33 eV). Those repeats were made without any deeper search. On halides, slabs with 1.5 to 2.1 times the atoms changed 12 cases' energies by 0.076 eV on average (2.1% of their mean size), and by at most 0.22. VASP, on the same structures and where it found the same total moments, changed 26 cases' energies by 0.035 eV on average (1.3% of their mean size), and by at most 0.18. A finer k-mesh changed 24 cases' energies by 0.007 eV on average (0.2% of their mean size), and by at most 0.08.", "With two or more ligands on the atom, one search alone can miss a far lower form. ", "Molecules and crystals passed our check of the changes between like cases, against measured or tabulated enthalpies, which include the vibrations that these energies lack. r²SCAN+rVV10's mean errors, with their shares of the enthalpies' mean size, were 0.17 eV (5%) for 19 sublimations of halides, 0.10 eV (9%) for 13 gaseous dimers and adducts, 0.31 eV (33%) for 9 gas reactions that each exchange two to four F for Cl (half of it from InF₃ alone) and 0.33 eV (35%) for 4 reactions that form gaseous acetylacetonates. In the first two groups its values mostly lie above the enthalpies. On r²SCAN+rVV10's structures the four shares were 4, 8, 50 and 52% in HSE06-D3(BJ); 11, 10, 39 and 46% in rev-vdW-DF2; 43, 42, 41 and 53% in RPBE; 4, 5, 35 and 24% in ωB97M-V.", "Energies are electronic ones, extrapolated to no smearing, with no zero-point, thermal or entropy terms and no spin–orbit coupling. They hold for this slab and coverage, and the slab's size wasn't varied for this case.", "These are differences between minima. No barrier was calculated, nor any decomposition of the ligands, and each gas is the one written molecule, though some would condense or form larger ones."], "doubts": ["An amorphous surface has many unlike sites, and this is one site of one small model."], "values": [{"quantity": "energy to take up the last ligand", "definition": "[the surface with 1 NH₃ on its Al atom] + NH₃ → [the surface with 2 NH₃ on its Al atom]", "eV": {"r²SCAN+rVV10": -1.08, "HSE06-D3(BJ)": -1.01, "rev-vdW-DF2": -0.92, "RPBE": -0.43, "ωB97M-V": -1.0}, "agreement": "The 4 methods with dispersion agree on the sign, and span 0.16 eV, or 15% of r²SCAN+rVV10's value. RPBE, without dispersion, has the same sign as r²SCAN+rVV10."}, {"quantity": "energy for the atom to leave with its ligands", "definition": "[the surface with 2 NH₃ on its Al atom] → [the surface without its Al atom and 3 F] + AlF₃(NH₃)₂", "eV": {"r²SCAN+rVV10": 4.02, "HSE06-D3(BJ)": 3.63, "rev-vdW-DF2": 3.41, "RPBE": 1.86, "ωB97M-V": 3.84}, "agreement": "The 4 methods with dispersion agree on the sign, and span 0.61 eV, or 15% of r²SCAN+rVV10's value. RPBE, without dispersion, has the same sign as r²SCAN+rVV10."}, {"quantity": "energy for the atom to leave as its plain halide", "definition": "[the starting surface] → [the surface without its Al atom and 3 F] + AlF₃", "eV": {"r²SCAN+rVV10": 4.39, "HSE06-D3(BJ)": 3.93, "rev-vdW-DF2": 3.69, "RPBE": 2.43, "ωB97M-V": 4.2}, "agreement": "The 4 methods with dispersion agree on the sign, and span 0.70 eV, or 16% of r²SCAN+rVV10's value. RPBE, without dispersion, has the same sign as r²SCAN+rVV10."}, {"quantity": "energy of the whole removal from this site", "definition": "[the starting surface] + 2 NH₃ → [the surface without its Al atom and 3 F] + AlF₃(NH₃)₂", "eV": {"r²SCAN+rVV10": 1.55, "HSE06-D3(BJ)": 1.21, "rev-vdW-DF2": 1.14, "RPBE": 0.32, "ωB97M-V": 1.48}, "agreement": "The 4 methods with dispersion agree on the sign, and span 0.41 eV, or 26% of r²SCAN+rVV10's value. RPBE, without dispersion, has the same sign as r²SCAN+rVV10."}], "notes": ["In the search for the surface with 1 NH₃ on its Al atom, the learned potential met a form 0.65 eV below the given one, in which a ligand was no longer bonded to the reacting atom, and which DFT didn't calculate. That form was passed over, so the state may be metastable.", "With 1 NH₃, 1 of the surface's own F has gone to a new site, and that state's energy includes this, on which the methods can differ much.", "With 2 NH₃, 1 of the surface's own F has gone to a new site, and that state's energy includes this, on which the methods can differ much."], "states": {"about": "All of these are r²SCAN+rVV10's, unless a key names another method. An atom's number is its place in the cell, and a bonded neighbour is any atom within about 1.3 times the sum of the covalent radii. A slab's gap and edges are those of the whole thin slab at its k-points, surface states and underside included, so they aren't the material's own. Where a molecule has no bound empty level, its LUMO is a state of its box. The dipole is the whole cell's, and is positive where its positive end is on top. Numbers differ from state to state. Positions are those of the reacting atom, its ligands and their bonded neighbours, or of the atoms around a vacancy, with the vacuum along +z.", "each": [{"state": "the starting surface", "formula": "Al₂₆F₇₈", "bonded_neighbours_Å": {"Al17": "F99 1.64, F79 1.80, F37 1.80, F102 1.83, F95 1.86"}, "bonds_that_tie_it_to_the_surface_Å": {"Al17": [1.8, 1.8, 1.83, 1.86]}, "bader_charges_e": {"Al17": 2.64}, "gap_eV": {"r²SCAN+rVV10": 6.56, "HSE06-D3(BJ)": 7.94}, "band_edges_from_the_vacuum_eV": {"r²SCAN+rVV10": {"highest_filled": -9.36, "lowest_empty": -2.8}, "HSE06-D3(BJ)": {"highest_filled": -10.57, "lowest_empty": -2.63}}, "dipole_e_Å": 0.62, "positions_Å": "Al17 8.90 16.93 15.01; F37 7.12 16.92 14.73; F79 10.69 17.07 14.83; F95 8.91 18.77 14.82; F99 8.87 16.38 16.55; F102 8.98 15.66 13.69"}, {"state": "the surface with 1 NH₃ on its Al atom", "formula": "Al₂₆NH₃F₇₈", "other_starts_relaxed_by_dft_lie_higher_by_eV": [0.06, 0.25], "bonded_neighbours_Å": {"Al17": "F99 1.65, F37 1.80, F102 1.81, F79 1.82, N105 1.98"}, "bonds_that_tie_it_to_the_surface_Å": {"Al17": [1.8, 1.81, 1.82]}, "ligands'_bonds_to_metal_atoms_Å": ["NH₃: N105–Al17 1.98"], "rise_from_its_starting_place_Å": 0.15, "bader_charges_e": {"Al17": 2.62, "N105": -1.27, "sum over the ligands": 0.06}, "gap_eV": {"r²SCAN+rVV10": 6.51, "HSE06-D3(BJ)": 7.87}, "dipole_e_Å": 1.34}, {"state": "the surface with 2 NH₃ on its Al atom", "formula": "Al₂₆N₂H₆F₇₈", "other_starts_relaxed_by_dft_lie_higher_by_eV": [0.2, 0.31, 0.32, 0.41, 0.45], "bonded_neighbours_Å": {"Al17": "F99 1.76, F79 1.76, F95 1.77, N105 1.97, N109 1.98"}, "bonds_that_tie_it_to_the_surface_Å": {"Al17": [1.76, 1.76, 1.77]}, "ligands'_bonds_to_metal_atoms_Å": ["NH₃: N105–Al17 1.97", "NH₃: N109–Al17 1.98"], "rise_from_its_starting_place_Å": 0.06, "bader_charges_e": {"Al17": 2.61, "N105": -1.32, "N109": -1.28, "sum over the ligands": 0.11}, "gap_eV": {"r²SCAN+rVV10": 6.02, "HSE06-D3(BJ)": 7.04}, "band_edges_from_the_vacuum_eV": {"r²SCAN+rVV10": {"highest_filled": -7.42, "lowest_empty": -1.39}, "HSE06-D3(BJ)": {"highest_filled": -8.6, "lowest_empty": -1.57}}, "dipole_e_Å": 2.16, "positions_Å": "Al17 8.80 16.40 15.08; F79 7.08 16.71 14.83; F95 8.82 15.50 13.55; F99 10.43 17.01 14.81; N105 8.71 17.62 16.62; H106 8.77 18.55 16.14; H107 9.50 17.59 17.26; H108 7.85 17.61 17.16; N109 9.09 14.71 16.06; H110 8.54 13.96 15.64; H111 8.88 14.70 17.05; H112 10.07 14.38 15.97"}, {"state": "NH₃", "formula": "NH₃", "bader_charges_e": {"N1": -1.05}}, {"state": "the surface without its Al atom and 3 F", "formula": "Al₂₅F₇₅", "other_starts_relaxed_by_dft_lie_higher_by_eV": [0.28, 0.29, 0.43, 0.45, 0.72], "bonded_neighbours_Å": {"F36": "Al21 1.72, Al14 1.96", "F92": "Al14 1.66", "Al10": "F100 1.73, F44 1.73, F66 1.75, F70 1.76, F59 1.83", "Al14": "F92 1.66, F35 1.85, F45 1.86, F66 1.86, F89 1.87, F36 1.96", "Al21": "F26 1.71, F36 1.72, F37 1.75, F42 1.80, F75 1.82", "Al23": "F76 1.71, F97 1.73, F59 1.74, F96 1.76, F34 1.80", "F96": "Al23 1.76, Al16 1.88", "Al16": "F30 1.63, F87 1.76, F88 1.80, F81 1.87, F96 1.88"}, "gap_eV": {"r²SCAN+rVV10": 6.15, "HSE06-D3(BJ)": 7.52}, "dipole_e_Å": 0.1, "positions_Å": "Al10 11.56 5.80 13.32; Al14 8.76 7.96 13.40; Al16 12.35 1.02 14.53; Al21 5.82 6.28 13.56; Al23 10.15 2.70 12.50; F36 7.53 6.43 13.46; F92 8.89 7.92 15.05; F96 10.89 2.07 13.97"}, {"state": "AlF₃(NH₃)₂", "formula": "AlN₂H₆F₃", "bonded_neighbours_Å": {"Al1": "F4 1.69, F2 1.69, F3 1.69, N9 2.06, N5 2.07"}, "bader_charges_e": {"Al1": 2.6, "F2": -0.9, "F3": -0.9, "F4": -0.9, "N5": -1.18, "N9": -1.17}, "homo_lumo_gap_eV": {"r²SCAN+rVV10": 7.14, "HSE06-D3(BJ)": 7.84}, "positions_Å": "Al1 8.94 8.30 7.94; F2 8.36 9.24 9.22; F3 10.03 8.97 6.83; F4 8.43 6.70 7.76; N5 10.52 7.68 9.11; H6 11.39 7.74 8.61; H7 10.39 6.71 9.40; H8 10.59 8.25 9.95; N9 7.37 8.93 6.76; H10 6.57 9.18 7.33; H11 7.08 8.20 6.12; H12 7.63 9.75 6.21"}, {"state": "AlF₃", "formula": "AlF₃", "bonded_neighbours_Å": {"Al1": "F4 1.63, F3 1.63, F2 1.63"}, "bader_charges_e": {"Al1": 2.6, "F4": -0.87}}]}, "run_times": ["r²SCAN+rVV10 relaxation in our DFT code, with the learned potential PET-MAD choosing the steps, 21 runs (100 to 112 atoms): 39 to 250 s each on 16 vCPUs (AMD EPYC, AMD EPYC 9755, Intel Xeon).", "r²SCAN+rVV10 single point in our DFT code, with a search for lower electronic states, 21 runs (100 to 112 atoms): 46 to 218 s each on 16 vCPUs (AMD EPYC, AMD EPYC 9755, Intel Xeon).", "search for low forms with the learned potential PET-MAD and D3(BJ), 5 runs (100 to 112 atoms): 1,543 to 2,497 s each on 16 vCPUs (AMD EPYC, Intel Xeon).", "search for low forms with the learned potential PET-MAD and D3(BJ), 4 runs (100 to 104 atoms): 1,318 to 2,254 s each on 32 vCPUs (AMD EPYC).", "rev-vdW-DF2 single point in our DFT code, with a search for lower electronic states, 5 runs (100 to 112 atoms): 31 to 79 s each on 16 vCPUs (AMD EPYC, AMD EPYC 9755, Intel Xeon 6975P-C).", "RPBE single point in our DFT code, with a search for lower electronic states, 5 runs (100 to 112 atoms): 21 to 107 s each on 16 vCPUs (AMD EPYC, AMD EPYC 9755, Intel Xeon).", "HSE06-D3(BJ) single point in our DFT code, with a search for lower electronic states, 2 runs (100 to 104 atoms): 11 s each on one H200.", "ωB97M-V single point in our DFT code, with a search for lower electronic states, 2 runs (100 to 104 atoms): 31 to 33 s each on one H200.", "HSE06-D3(BJ) single point in our DFT code, with a search for lower electronic states, 3 runs (100 to 112 atoms): 16 to 19 s each on one H100.", "ωB97M-V single point in our DFT code, with a search for lower electronic states, 3 runs (100 to 112 atoms): 27 to 36 s each on one H100.", "search for a molecule's low forms with the learned potential OrbMol-v2, 3 runs (4 to 12 atoms): 17 to 33 s each on 8 vCPUs (AMD EPYC).", "r²SCAN+rVV10 relaxation of a molecule in our DFT code, with the learned potential OrbMol-v2 choosing the steps, 3 runs (4 to 12 atoms): 13 to 33 s each on 16 vCPUs (AMD EPYC).", "r²SCAN+rVV10 single point of a molecule in our DFT code, with a search for lower electronic states, 3 runs (4 to 12 atoms): 29 to 55 s each on 8 vCPUs (AMD EPYC).", "rev-vdW-DF2 single point of a molecule in our DFT code, with a search for lower electronic states, 3 runs (4 to 12 atoms): 18 to 42 s each on 8 vCPUs (AMD EPYC).", "RPBE single point of a molecule in our DFT code, with a search for lower electronic states, 3 runs (4 to 12 atoms): 10 to 26 s each on 8 vCPUs (AMD EPYC).", "HSE06-D3(BJ) single point of a molecule in our DFT code, with a search for lower electronic states, 2 runs (4 atoms): 20 to 23 s each on 8 vCPUs (AMD EPYC).", "ωB97M-V single point of a molecule in our DFT code, with a search for lower electronic states, 2 runs (4 atoms): 63 to 68 s each on 8 vCPUs (AMD EPYC).", "HSE06-D3(BJ) single point of a molecule in our DFT code, with a search for lower electronic states (12 atoms): 14 s on one H100.", "ωB97M-V single point of a molecule in our DFT code, with a search for lower electronic states (12 atoms): 18 s on one H200."]}